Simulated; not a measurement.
{"formula": "MnRuP", "space_group": "Pnma", "property": "altermagnetism and spin splitting", "method": {"name": "r²SCAN", "program": "dft", "known_error": "Its classing of a given order agreed with a second analysis for all 137 antiferromagnets in our tests, so it is as sure as the calculated order and structure."}, "notes": ["The remaining notes are on the crystal's structure and ground state.", "r²SCAN can give a metal moments that are too large, or that the real one lacks, and can choose the wrong order.", "r²SCAN's large moments on Mn made several metals' volumes over 5% too large in our tests."], "caution": "The crystal's structure or ground state is in some doubt; see the notes after the results.", "values": {"is_altermagnet": false, "largest_spin_moment_within_a_sphere_μB": 3.76, "best_other_order_less_best_altermagnet_meV_per_magnetic_atom": -98}, "structure": {"cell": {"a": 6.225, "b": 3.721, "c": 6.99}, "sites": [["Mn", "4c", 0.0232, 0.25, 0.1677], ["Ru", "4c", 0.1564, 0.25, 0.5637], ["P", "4c", 0.2826, 0.25, 0.8714]], "relaxed_in": "r²SCAN", "starting_structure": "a calculated one, made by putting other elements into a structure from the Materials Project or the Crystallography Open Database and relaxing it with the learned potential PET-OMat"}, "ground_state": {"method": "r²SCAN", "program": "dft", "energy_above_hull_meV_per_atom": 0, "magnetic_order": "antiferromagnetic"}, "notes_on_the_results": {"notes": ["In the calculated order, spins are opposed in all of the Mn–Mn pairs at 3.01 Å and in half at 3.32 Å. The real crystal's pattern can be another.", "It isn't an altermagnet, since a translation takes one spin's atoms to the other's, which makes the two spins' bands the same at every k-point. Of the orders that were searched, the best altermagnet lies 98 meV per Mn higher. That compares the best order of each sort on the structure and k-points of the search's rougher runs, and so leaves out what each gains by relaxing.", "The remaining notes are on the crystal's structure and ground state.", "The ground state's bands, in r²SCAN, touch or overlap only slightly, and that functional can close a real gap."]}}